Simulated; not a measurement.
{"formula": "PtCuAl3", "space_group": "P2_1/m", "property": "relaxed structure and formation energy", "method": {"name": "r²SCAN", "program": "dft", "known_error": "On alloys and other crystals with few anions or none in our tests, it missed measured formation enthalpies by 0.05 eV per atom and volumes by 1.5% on average. Its competing phases and elements may have used any of our builds. Put on one zero, their energies agreed within 0.13 meV per atom in nine of ten, but about one magnetic run in fifty ended in another state."}, "notes": ["A learned potential took the relaxation's first steps, and DFT finished it. No distortion of lower symmetry was looked for, except any that an order of spins or orbitals brings, so the crystal may be unstable against one.", "The values with spin–orbit coupling rest on a further run, with no atom moved. All the others leave it out.", "The hull is built from a list of measured and predicted phases of these elements, in the same method. Most of those were relaxed by a learned potential and then loosely by DFT, which in a few left the potential's cell as it was.", "In our tests the cohesive energies of 22 transition metals missed by 0.4 eV per atom on average, and a compound carries its elements' errors in proportion.", "The states at the Fermi level are averaged over about 0.1 eV.", "A label such as Al1 counts that element's sites, in the structure's order.", "The formation energy is relative to fcc Pt, fcc Cu and fcc Al.", "Our list of phases has no other structure of this formula, so none was compared."], "structure": {"cell": {"a": 5.099, "b": 4.198, "c": 7.155, "beta": 90.03}, "sites": [["Pt", "2e", 0.0007, 0.25, 0.2454], ["Cu", "2e", 0.6803, 0.25, 0.9117], ["Al", "2e", 0.1926, 0.25, 0.9021], ["Al", "2e", 0.4999, 0.25, 0.267], ["Al", "2e", 0.8323, 0.25, 0.5753]], "relaxed_in": "r²SCAN", "before_relaxation": {"source": "a calculated one from the Alexandria database", "space_group": "P2_1/m", "cell": {"a": 5.138, "b": 4.213, "c": 7.249, "beta": 90.26}, "sites": [["Pt", "2e", 0.0027, 0.25, 0.2458], ["Cu", "2e", 0.6776, 0.25, 0.9089], ["Al", "2e", 0.1909, 0.25, 0.9024], ["Al", "2e", 0.5025, 0.25, 0.271], ["Al", "2e", 0.8335, 0.25, 0.5744]]}}, "values": {"formation_energy_eV_per_atom": -0.587, "energy_above_hull_meV_per_atom": 88, "cohesive_energy_eV_per_atom": 4.66, "band_gap_eV": 0.0, "states_at_fermi_level_per_eV_per_atom": 0.28, "unenhanced_sommerfeld_coefficient_mJ_per_K2_per_mol_of_atoms": 0.66, "density_g_per_cm3": 7.36, "volume_Å3_per_atom": 15.31, "magnetic_order": "none", "formation_energy_with_spin_orbit_eV_per_atom": -0.581, "band_gap_with_spin_orbit_eV": 0.0, "states_at_fermi_level_with_spin_orbit_per_eV_per_atom": 0.28, "dimensions_of_bonding": 3, "is_polar": false, "nearest_neighbours_Å": {"Cu–Al": 2.49, "Pt–Al": 2.51}, "neighbours": {"Pt": "8 Al at 2.51 to 2.64 Å and 3 Cu (2 at 2.88 and 1 at 2.89 Å)", "Cu": "8 Al at 2.49 to 2.70 Å and 3 Pt (2 at 2.88 and 1 at 2.89 Å)", "Al1": "4 Cu (1 at 2.49, 2 at 2.57 and 1 at 2.61 Å), 3 Pt (2 at 2.55 and 1 at 2.64 Å) and 4 Al (2 at 2.89, 1 at 2.97 and 1 at 3.04 Å)", "Al2": "2 Pt at 2.55 and 2.56 Å, 3 Cu (2 at 2.62 and 1 at 2.70 Å) and 5 Al (1 at 2.78, 2 at 2.89 and 2 at 2.92 Å)", "Al3": "3 Pt (1 at 2.51 and 2 at 2.60 Å), 1 Cu at 2.53 Å and 6 Al at 2.78 to 2.97 Å"}, "shortest_distances_of_other_pairs_Å": {"Cu–Cu": 3.06}, "lowest_mixture_of_other_formulas": [{"formula": "PtAl2", "space_group": "Fm-3m", "share_of_atoms": 0.6, "formation_energy_eV_per_atom": -0.966, "structure_is_from": "the Materials Project"}, {"formula": "CuAl", "space_group": "C2/m", "share_of_atoms": 0.4, "formation_energy_eV_per_atom": -0.238, "structure_is_from": "the Materials Project"}], "energy_above_that_mixture_meV_per_atom": 88}, "notes_on_the_results": {"notes": ["No lower state came from starting with parallel spins."]}, "run_times": {"relaxation_and_ground_state": ["The learned potential PET-MAD, first guess at the structure, which DFT may not use (10 atoms): 12 s on 4 vCPUs (AMD EPYC).", "r²SCAN single point, 2 runs (10 atoms): 10 s (224 k-points, light settings) and 19 s (72 k-points, spin-polarised) on 4 vCPUs (AMD EPYC).", "r²SCAN single point, 3 runs (10 atoms): from 7 s to 10 s (both of those: 224 k-points, spin-polarised, light settings) on 16 vCPUs (AMD EPYC), summing to 27 s.", "r²SCAN relaxation, 2 runs (10 atoms, 6 steps): 14 s (252 k-points) and 17 s (560 k-points) on 16 vCPUs (AMD EPYC).", "r²SCAN single point with band energies (10 atoms, 280 k-points, bands at 395 k-points): 10 s on 16 vCPUs (AMD EPYC).", "r²SCAN single point with density of states (10 atoms, 120 k-points, 960-point k-mesh for the density of states): 9 s on 16 vCPUs (AMD EPYC).", "r²SCAN+SOC single point with density of states (10 atoms, 120 k-points, 960-point k-mesh for the density of states): 30 s on 16 vCPUs (AMD EPYC).", "Together these used 31 vCPU-minutes."]}}